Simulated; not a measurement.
{"formula": "CdHf(PO4)2", "space_group": "C2/m", "property": "Bader charges", "method": {"name": "r²SCAN, with Bader's analysis of the density", "program": "our DFT code", "known_error": "In our tests on over 100 crystals, our DFT code's and VASP's mean charges of an element differed by 0.01 e in the median, and by about 0.3 e at most, in perchlorates, where our DFT code's match a calculation with all the electrons."}, "notes": ["A Bader charge is not an oxidation state: in a salt it's usually smaller, and in an alloy it also counts how the atoms share the space.", "Our own script averages the atoms' charges, and gives any maximum of the density on a bond between two like atoms of a non-metal or metalloid to those atoms.", "The values leave out spin–orbit coupling.", "The remaining notes are on the crystal's structure and ground state.", "The gap in r²SCAN is typically 20 to 30% too narrow, by our tests."], "structure": {"cell": {"a": 8.255, "b": 5.374, "c": 7.025, "beta": 93.1}, "sites": [["Cd", "2a", 0, 0, 0], ["Hf", "2c", 0, 0, 0.5], ["P", "4i", 0.3458, 0, 0.2614], ["O", "4i", 0.2343, 0, 0.4292], ["O", "4i", 0.2565, 0, 0.0694], ["O", "8j", 0.044, 0.2648, 0.7162]], "relaxed_in": "r²SCAN", "starting_structure": "a calculated one from the Alexandria database"}, "values": {"mean_charges_e": {"Cd": 1.45, "Hf": 2.83, "P": 3.89, "O": -1.51}, "mean_basin_volumes_Å3": {"Cd": 15.4, "Hf": 9.9, "P": 2.8, "O": 15.5}}, "ground_state": {"method": "r²SCAN", "program": "our DFT code", "energy_above_hull_meV_per_atom": 27, "magnetic_order": "none"}, "run_times": {"this_property": ["Our DFT code, r²SCAN single point with Bader charges (12 atoms, 240 k-points): 37 s on 4 vCPUs (Intel Xeon)."]}}